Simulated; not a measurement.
{"formula": "Ba3Pd7In2", "space_group": "R-3m", "property": "optical response and colour of a metal", "method": {"name": "r²SCAN", "program": "dft", "known_error": "In our tests on 21 metals, its reflectance near 633 nm missed the measured one by 4 percentage points in the median, but by 19 to 28 in copper, TiN and AuAl₂, and in an earlier test by 38 in VN."}, "notes": ["The spectrum is that of independent particles, without local fields or spin–orbit coupling. The free electrons' damping isn't calculated, but taken as 0.1 eV. The transitions between bands are smeared by 0.1 eV, and their lifetimes, which would smooth peaks and dips, are left out.", "A reflectance is a flat surface's at normal incidence, and the colour is that of its mirror reflection in daylight. They and ε are means over polarisations. The film is free-standing and has that mean ε, and the sunlight is AM1.5G. The sphere is far smaller than the wavelength, and a value for a range is a mean over photon energy.", "The lowest plasmon is taken as the first energy at which ε₁ rises through zero with an ε₂ under 2, or under 5 if that zero is sharp. The strongest peak of energy loss can lie far higher. Over 8 eV ε₁ often grazes zero, so the plasmon can be many eV wide, and another zero could have counted. Its energy hasn't been tested against measurement."], "structure": {"cell": {"a": 5.858, "c": 26.549}, "sites": [["Ba", "3a", 0, 0, 0], ["Ba", "6c", 0, 0, 0.1399], ["Pd", "3b", 0, 0, 0.5], ["Pd", "18h", 0.1633, 0.8367, 0.414], ["In", "6c", 0, 0, 0.3313]], "relaxed_in": "r²SCAN", "starting_structure": "a calculated one from the Alexandria database"}, "values": {"unscreened_plasma_energy_of_free_electrons_eV": 3.19, "least_unscreened_plasma_energy_over_polarisations_eV": 2.69, "polarisation_of_plasmon_and_onset": "along c", "lowest_plasmon_eV": 20.07, "interband_onset_eV": null, "reflectance_percent": {"450 nm": 49, "550 nm": 51, "633 nm": 50, "650 nm": 50}, "permittivity_at_633_nm": {"ε1": 1.5, "ε2": 17}, "interband_ε2": {"0.5 eV": 66, "0.75 eV": 28, "1 eV": 18, "1.25 eV": 17, "1.5 eV": 17, "2 eV": 17, "3 eV": 9.9, "5 eV": 5.6}, "colour_CIELAB": {"L*": 77, "a*": -2, "b*": 2, "C*": 3}, "sunlight_absorbed_by_an_opaque_piece_percent": 46, "daylight_through_a_10_nm_film_percent": 28, "width_of_hyperbolic_range_eV": 0.0, "absorption_of_a_small_sphere_in_water_um2_per_um3": {"400 to 700 nm": 19, "700 to 1350 nm": 6.8}, "mean_interband_ε2_from_800_to_2500_nm": 25}, "ground_state": {"method": "r²SCAN", "program": "dft", "energy_above_hull_meV_per_atom": 46, "magnetic_order": "none"}, "notes_on_the_results": {"notes": ["The free electrons' plasma energy is 3.19 eV (2.7 across c and 4.0 along c). The plasmon is given for light polarised along c, where the crystal conducts best. That polarisation's ε₁ first rises through zero at 7.42 eV, but with an ε₂ of 2.0 that is too damped to count as a plasmon. With such a loss a zero counts only if its width is under a fifth of its energy, and this one's width is 2.93 eV. The lowest zero that is sharp, or has little loss, is the plasmon at 20.07 eV.", "For light polarised along c, the ε₂ of the transitions between bands is already over 1 at 0.3 eV, the lowest energy that is looked at, so no onset is given. A clear window, in which it stays under 1 just above the plasmon, is looked for only where the plasmon lies under 5 eV.", "At 633 nm, by axis, ε is 4.3 + 17i across c and −4.0 + 16i along c. Depending on the polarisation, it reflects 47% across c and 56% along c, a contrast of 8 points by the unrounded values.", "The absorption of a small sphere of it in water has no strong, clear peak between 0.5 and 5 eV, but rises to 86 μm² per μm³ by 5 eV. The sphere's plasmon needs ε₁ near −3.5 and a small ε₂.", "From 0.99 eV to 2.40 eV, ε₁ is negative for one polarisation and positive for another, and that is the widest of several such stretches. But to count as hyperbolic it has to be larger in size than ε₂ in both, and no such range is 0.05 eV wide. Within that stretch it comes nearest at 1.40 eV, where ε is 6.2 + 17i across c and −7.8 + 17i along c."]}, "run_times": {"this_property": ["r²SCAN single point with independent-particle optics (12 atoms, 256 k-points, 217 bands, k·p interpolation between the k-points): 1.7 min on 4 vCPUs (AMD EPYC)."]}}